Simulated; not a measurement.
{"formula": "Nd(HSeO3)(SeO3)·2H2O", "space_group": "P2_12_12_1", "property": "refractive index and optical absorption", "method": {"name": "r²SCAN+rVV10 by independent particles, moved to HSE06's gap, without excitons, local fields, phonons or spin–orbit coupling", "program": "our DFT code", "known_error": "We have no test with 4f electrons held in the core, and in our tests on 54 other crystals with direct gaps over 1.2 eV, it missed the refractive index measured below the gap by 3% on average."}, "notes": ["Local fields would lower the index and the absorption most for light polarised perpendicular to its layers. In our tests on four layered semiconductors, that index less the one within the layers was 0.2 to 0.6 too high, so a large birefringence may be half the real one, and a small one many times too small or of the wrong sign. The 4f electrons of Nd are held in the core, so every transition from or to them is missing, and the real crystal can absorb light below these onsets.", "The onsets share the error of HSE06's gap. In our tests on 19 crystals other than halides to which it gave over 6 eV, HSE06 missed the measured gap, mostly an edge of absorption, by 0.65 eV on average, and was usually too narrow.", "Coordinates of k are in the reciprocal axes of the conventional cell.", "The remaining notes are on the crystal's structure and ground state.", "Nd is calculated as trivalent, with its 4f electrons held in the core, so their moment and levels are left out. Its PAW file is pslibrary's, regenerated with an added f projector that was set by agreement with VASP.", "The gap in r²SCAN+rVV10 is usually too narrow, but the 4f levels that are left out, above all Pr's and Tb's, can really lie inside a wide gap, and make the real one narrower still."], "caution": "The crystal's structure or ground state is in some doubt; see the notes after the results.", "structure": {"cell": {"a": 6.63, "b": 7.076, "c": 16.004}, "sites": [["Nd", "4a", 0.1189, 0.1569, 0.2081], ["H", "4a", 0.0155, 0.4764, 0.0985], ["H", "4a", 0.104, 0.0944, 0.9638], ["H", "4a", 0.0815, 0.2504, 0.8954], ["H", "4a", 0.1164, 0.3313, 0.0341], ["H", "4a", 0.2409, 0.1705, 0.5421], ["Se", "4a", 0.1706, 0.3437, 0.4235], ["Se", "4a", 0.1483, 0.3475, 0.725], ["O", "4a", 0.0249, 0.8388, 0.6976], ["O", "4a", 0.1158, 0.231, 0.5206], ["O", "4a", 0.0548, 0.9557, 0.0821], ["O", "4a", 0.1516, 0.218, 0.9473], ["O", "4a", 0.1453, 0.155, 0.3604], ["O", "4a", 0.1229, 0.3817, 0.0921], ["O", "4a", 0.1952, 0.4779, 0.2616], ["O", "4a", 0.1947, 0.8331, 0.2526]], "relaxed_in": "r²SCAN+rVV10", "starting_structure": "a calculated one from the Materials Project"}, "values": {"refractive_index_at_long_wavelengths": 1.74, "electronic_permittivity": 3.02, "refractive_index_at_589_nm": 1.76, "refractive_index_at_589_nm_by_polarisation": {"along a": 1.76, "along b": 1.77, "along c": 1.75}, "birefringence_at_long_wavelengths": 0.022, "birefringence_at_589_nm": 0.023, "abbe_number": 44, "onset_of_direct_absorption_at_1_per_μm_eV": 6.16, "onset_above_band_gap_eV": 0.12, "onset_of_direct_absorption_at_10_per_μm_eV": 6.23, "direct_absorption_at_589_nm_per_μm": 0, "efficiency_of_an_ideal_solar_cell_0.5_μm_thick_by_direct_absorption_percent": 0.0}, "ground_state": {"method": "r²SCAN+rVV10", "program": "our DFT code", "energy_above_hull_meV_per_atom": 0, "magnetic_order_without_4f_moments": "none"}, "notes_on_the_results": {"notes": ["Every transition is moved up by 1.07 eV, which makes the least direct gap 6.11 eV, as in HSE06. The band gap in HSE06 is 6.04 eV, and without phonons nothing is absorbed between the two.", "The transition across r²SCAN+rVV10's least direct gap, at a point near k = (0, 0.33, 0), is weak: its Kane energy 2|p|²/m is 0.03 eV, as a mean over polarisations (0.00 along a, 0.08 along b and 0.00 along c). The first transition at that point whose mean Kane energy is 1 eV or more lies 0.66 eV higher.", "The polarisations' onsets lie close together: their spread, from where one reaches 1 per μm to where all do, is 0.06 eV.", "Up to 13 eV, the mean ε₂, smoothed by 0.1 eV, has peaks of 2.9 at 7.3 eV, 3.2 at 9.2 eV and 3.2 at 11.6 eV.", "The remaining notes are on the crystal's structure and ground state.", "The crystal's relaxation moved far from the starting structure."]}, "run_times": {"this_property": ["Our DFT code, HSE06 single point with band energies (64 atoms, 8 k-points, bands at 6 k-points): 5.2 min on 32 vCPUs (AMD EPYC).", "Our DFT code, r²SCAN+rVV10 single point with independent-particle optics (64 atoms, 24 k-points, 382 bands, k·p interpolation between the k-points): 77 s on 16 vCPUs (AMD EPYC).", "Our DFT code, r²SCAN+rVV10 single point with independent-particle optics (64 atoms, 24 k-points, 1 k-point for the optics, 131 empty bands): 96 s on 16 vCPUs (AMD EPYC).", "Together these used 3.6 vCPU-hours."]}}